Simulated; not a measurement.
{"formula": "MoN2", "space_group": "P6_3/mmc", "property": "point defect", "of": {"defect": "O on N's site"}, "method": {"name": "r²SCAN supercell at one k-point, searched from several starting structures in PBEsol, corrected for its size, and set against HSE06's band edges", "program": "VASP 6.6.1, with our DFT code for the band edges and the permittivity, and pydefect 0.10.1 for the correction"}, "notes": ["Charges from +3 to −1 were calculated, in a supercell of 72 atoms whose images lie 9.7 Å apart. There, at one mean-value k-point, away from Γ, VASP relaxed 15 defect structures with PBEsol, and then, with r²SCAN, the best at each charge that the defect held. A relaxation stops, often at its first step in the second functional, once it is predicted to gain under 4 meV more in the first or 8 meV in the second, and that gain is counted. One that runs out of steps may have up to 50 meV left. The size correction (after Kumagai and Oba) uses a static permittivity of 13.0 to 17.4 by axis.", "The remaining notes are on the crystal's structure and ground state.", "The gap in r²SCAN is typically 20 to 30% too narrow, by our tests."], "caution": "Some of these results are doubtful; see the notes after them.", "structure": {"cell": {"a": 2.912, "c": 7.715}, "sites": [["Mo", "2c", "1/3", "2/3", 0.25], ["N", "4e", 0, 0, 0.0893]], "relaxed_in": "r²SCAN", "starting_structure": "a calculated one from the Open Quantum Materials Database"}, "values": {"host_band_gap_eV": 1.58, "stable_charges": [1, 0, -1], "transition_levels": [{"charges": "+1/0", "above_valence_band_eV": 0.79, "below_conduction_band_eV": 0.79}, {"charges": "0/-1", "above_valence_band_eV": 1.01, "below_conduction_band_eV": 0.57}], "formation_energy_with_fermi_level_at_valence_band_top_eV": {"+1": 1.61, "0": 2.4, "-1": 3.41}, "formation_energy_with_fermi_level_in_mid_gap_eV": 2.4, "growth_for_these_energies": {"chemical_potentials_from_elements_at_0_K_eV": {"O": -2.51, "N": 0.0}, "in_equilibrium_with": ["the phases into which the crystal would decompose, in its place", "solid Mo₅N₆ (structure by analogy)", "solid MoO₂ from the Materials Project"]}, "unpaired_electrons": {"+1": 0, "0": 1, "-1": 0}, "capture_of_a_carrier": {"charge_before": 0, "captures": "hole", "zero_phonon_line_eV": 0.79, "relaxation_energy_eV": 0.49, "mean_phonon_energy_meV": 39, "huang_rhys_factor": 12.4, "classical_barrier_to_nonradiative_capture_eV": 0.05, "emission_peak_if_radiative_eV": null, "emission_width_at_300_K_eV": null}}, "ground_state": {"method": "r²SCAN", "program": "our DFT code", "energy_above_hull_meV_per_atom": 32, "magnetic_order": "none"}, "notes_on_the_results": {"notes": ["Aligned by the mean electrostatic potential, HSE06's valence-band top lies 0.30 eV below r²SCAN's, and its conduction-band bottom 0.06 eV above r²SCAN's, whose gap is 1.23 eV with the supercell's settings. Unless it is said below, a deep level stays put while those edges move, so its depth changes by that edge's shift.", "At a charge of +1, it has 1 N at 1.44 Å, where N had 1 N at 1.38 Å. At a charge of 0, with one unpaired electron and 53% of the atoms' spin on one N and one O, it has 2 N at 1.90 to 2.30 Å and 3 Mo at 1.99 Å, where N had 2 N at 1.38 to 2.48 Å and 3 Mo at 2.09 Å. At a charge of −1, it has 3 Mo at 1.96 Å and 2 N at 2.00 to 2.26 Å, where N had 1 N at 1.38 Å and 3 Mo at 2.09 Å, and lies 0.3 Å off the site.", "By these energies the crystal can't form from N₂ at 1000 K and 1 bar (−1.03 eV for N), so, of the growths that its competing phases allow, the one that needs the least of that gas is taken, whether or not it is the best. These energies put the crystal 27 meV per atom above its competing phases of other formulas, which is within the functional's error, so it is taken as level with them, which narrows the chemical potentials' range or fixes them.", "At a charge of 0 the defect can capture a hole from the valence-band top, which frees 0.79 eV. The atoms then move, by 1.8 amu^½ Å in mass-weighted distance, and give 0.49 eV to phonons, so the emission peaks at 0.30 eV. By the forces that set off that motion, the phonons' mean energy is 39 meV, and so the Huang–Rhys factor is 12. That makes the band 0.32 eV wide at half its height in the cold, and 0.41 eV at 300 K. The two states' parabolas cross 0.05 eV up, which is the classical barrier to capture without light. Any error in HSE06's gap passes into these energies. Stiff modes rule the phonons' mean energy, so the Huang–Rhys factor is a lower bound. By these energies so much of what the capture frees goes to phonons that it would hardly give light, so its peak and width are only for information. In our tests in GaN, this method's emission peaks were 0.15 to 0.9 eV too low.", "The charge 0 is stable by only 0.11 eV, which is within this method's error, so it may not be stable at all. Only the nearest neighbours are listed, so longer bonds may be left out."], "on_the_method": {"known_error": "Twenty donors' levels were 0.15 eV from measured ones on average, but the seven deeper than 0.1 eV were 0.4 off and the worst 1.4; formation energies were 0.5 eV off for Schottky and Frenkel pairs, nearly all in halides, and a like calculation of neutral oxygen vacancies was 0.8 eV off."}}, "run_times": {"this_property": ["Our DFT code, r²SCAN single point (6 atoms, 192 k-points): 5 s on 4 vCPUs (AMD EPYC).", "Our DFT code, HSE06 single point (6 atoms, 324 k-points): 10 s on 16 vCPUs (AMD EPYC).", "Our DFT code, r²SCAN single point with band energies (6 atoms, 400 k-points, bands at 4 k-points): 5 s on 4 vCPUs (AMD EPYC).", "Our DFT code, r²SCAN DFPT Γ-point phonons, permittivity and Born charges with their ground state (6 atoms, 484 k-points, further k-points of its own for the field's response): 13 s on 16 vCPUs (AMD EPYC).", "pydefect, finite-size charge corrections, 16 runs: 2 to 3 s each on 4 vCPUs (Intel Xeon), summing to 33 s.", "Its runs, timed or not, include those on the perfect crystal, and any on an element, but not those behind its hull of competing phases."]}}